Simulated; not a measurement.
{"formula": "Ni2NbSn", "space_group": "Fm-3m", "property": "relaxed structure and ground state", "method": {"name": "HSEsol", "program": "dft", "in_general": "The crystal is relaxed with density functional theory in a plane-wave PAW code, using HSEsol, a hybrid of PBEsol with a quarter of exact exchange at short range, with spin. DFT starts from a learned potential's guess (PET-MAD or PET-OMat) where that lies near the starting structure, and from the starting structure too where the guess goes far. A few collinear magnetic orders are tried wherever a moment survives, and the relaxation keeps the starting symmetry unless such an order lowers it. All this is at 0 K, for perfectly ordered crystals, without zero-point energy, spin–orbit coupling, a Hubbard U or long-range dispersion forces. Here r²SCAN relaxes each crystal first and searches its magnetic orders. HSEsol then relaxes it again on a coarser k-mesh, and its energy is corrected to the usual mesh by the change that r²SCAN shows between the two. In HSE06, where we tested it, that leaves an error of about 2 meV per atom in an insulator, and up to 20 in a metal. Where both functionals give a crystal no moments and a gap of over 0.15 eV, and r²SCAN shows that the coarser mesh displaces its structure, that is corrected in the same way.", "caveats": ["Elemental Ni's magnetic order and energy are in doubt, since its d orbitals have several states. In our tests in HSE06, a ferromagnet of lower symmetry lay 0.05 eV per atom below the cubic one that was compared.", "HSEsol keeps HSE06's screening length, which HSE06's authors chose partly by its agreement with 13 solids' measured band gaps."]}, "notes": ["HSEsol began from r²SCAN's result, and ran on a coarser k-mesh. Its energy is corrected to the usual mesh by the change that r²SCAN shows between the two, which in a metal leaves it uncertain by 5 to 20 meV per atom.", "Elemental Ni's magnetic order and energy are in doubt, since its d orbitals have several states. In our tests in HSE06, a ferromagnet of lower symmetry lay 0.05 eV per atom below the cubic one that was compared."], "values": {"volume_Å3_per_atom": 14.04, "density_g_per_cm3": 9.72, "formation_energy_eV_per_atom": -0.335, "band_gap_eV": 0.0, "magnetic_order": "none"}, "structure": {"cell": {"a": 6.08}, "sites": [["Ni", "8c", 0.25, 0.25, 0.25], ["Nb", "4a", 0, 0, 0], ["Sn", "4b", 0.5, 0.5, 0.5]], "relaxed_in": "HSEsol", "starting_structure": "a measured one from the Crystallography Open Database", "before_relaxation": {"space_group": "Fm-3m", "cell": {"a": 6.179}, "sites": [["Ni", "8c", 0.25, 0.25, 0.25], ["Nb", "4a", 0, 0, 0], ["Sn", "4b", 0.5, 0.5, 0.5]]}}, "measured": ["Measured at an unlisted temperature: a = 6.179 Å (Wernick et al., Materials Letters 2, 90, 1983; COD 1539316). The relaxed volume is 4.7% smaller."], "notes_on_the_results": {"notes": ["Relaxed Ni₂NbSn: space group Fm-3m, 4 atoms in the primitive cell, 14.04 Å³ per atom, 9.72 g/cm³", "Neighbours: Ni has 4 Sn at 2.63 Å, 4 Nb at 2.63 Å and 6 Ni at 3.04 Å. Nb has 8 Ni at 2.63 Å and 6 Sn at 3.04 Å. Sn has 8 Ni at 2.63 Å and 6 Nb at 3.04 Å.", "Formation energy: −0.335 eV per atom, from ferromagnetic fcc Ni (space group Fm-3m), bcc Nb (space group Im-3m) and grey Sn (space group Fd-3m).", "Magnetism: no moments. No lower state with moments came from a search in r²SCAN, or from a start with high spins in HSEsol.", "r²SCAN had relaxed the crystal to 14.53 Å³ per atom.", "Band gap (HSEsol): none, so it is a metal."]}, "run_times": {"this_calculation": ["r²SCAN single point, 9 runs: from 3 s (4 atoms, 7×7×7 k-mesh) to 11 s (8 atoms, 256 k-points, spin-polarised, light settings) on 4 vCPUs (Intel Xeon), summing to 62 s.", "r²SCAN relaxation, 2 runs (4 atoms): 8 s (9×9×9 k-mesh, 5 steps) and 17 s (15×15×15 k-mesh, 4 steps) on 4 vCPUs (Intel Xeon).", "HSEsol single point, 3 runs (4 atoms, 7×7×7 k-mesh): from 13 s to 51 s (spin-polarised) on 16 vCPUs, summing to 1.8 min.", "HSEsol relaxation (4 atoms, 7×7×7 k-mesh, 5 steps): 84 s on 16 vCPUs (Intel Xeon).", "Together these used 56 vCPU-minutes."]}}